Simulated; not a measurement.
{"formula": "MoCr2Ni9", "space_group": "P4/mmm", "property": "relaxed structure and formation energy", "method": {"name": "r²SCAN", "program": "dft", "known_error": "On magnetic metals in our tests, it missed measured formation enthalpies by 0.08 eV per atom and volumes by 2% on average. Its competing phases and elements may have used any of our builds. Put on one zero, their energies agreed within 0.13 meV per atom in nine of ten, but about one magnetic run in fifty ended in another state."}, "notes": ["A learned potential took the relaxation's first steps, and DFT finished it. No distortion of lower symmetry was looked for, except any that an order of spins or orbitals brings, so the crystal may be unstable against one.", "The hull is built from a list of measured and predicted phases of these elements, in the same method. Most of those were relaxed by a learned potential and then loosely by DFT, which in a few left the potential's cell as it was.", "In our tests the cohesive energies of 22 transition metals missed by 0.4 eV per atom on average, and a compound carries its elements' errors in proportion.", "The states at the Fermi level are averaged over about 0.1 eV.", "A label such as Ni1 counts that element's sites, in the structure's order.", "The formation energy is relative to bcc Mo, antiferromagnetic bcc Cr and ferromagnetic fcc Ni.", "Our list of phases has no other structure of this formula, so none was compared.", "r²SCAN puts the magnetic metals Cr, Fe and Co too low in energy beside many of their compounds, so one that has been made can seem unstable, most of all where that element is among its competing phases. In our tests, the formation energies of CoSb, Co₂P, Zr₂Co, HfCo₂, FeGe, FeSi and Cr₃Si lay about 0.1 to 0.2 eV per atom above measured ones, but those of Pt's alloys with Cr or Fe (CrPt₃, FePt, FePt₃ and Fe₃Pt) lay about as far below.", "r²SCAN can give a metal moments that are too large, or that the real one lacks, and can choose the wrong order."], "structure": {"cell": {"a": 3.562, "c": 10.655}, "sites": [["Mo", "1a", 0, 0, 0], ["Cr", "2g", 0, 0, 0.3391], ["Ni", "1c", 0.5, 0.5, 0], ["Ni", "2e", 0, 0.5, 0.5], ["Ni", "2h", 0.5, 0.5, 0.3329], ["Ni", "4i", 0, 0.5, 0.1661]], "relaxed_in": "r²SCAN", "before_relaxation": {"source": "a calculated one from the Alexandria database", "space_group": "P4/mmm", "cell": {"a": 3.591, "c": 10.758}, "sites": [["Mo", "1a", 0, 0, 0], ["Cr", "2g", 0, 0, 0.3396], ["Ni", "1c", 0.5, 0.5, 0], ["Ni", "2e", 0, 0.5, 0.5], ["Ni", "2h", 0.5, 0.5, 0.3335], ["Ni", "4i", 0, 0.5, 0.1674]]}}, "values": {"formation_energy_eV_per_atom": 0.023, "energy_above_hull_meV_per_atom": 41, "cohesive_energy_eV_per_atom": 4.52, "band_gap_eV": 0.0, "states_at_fermi_level_per_eV_per_atom": 0.86, "unenhanced_sommerfeld_coefficient_mJ_per_K2_per_mol_of_atoms": 2.02, "density_g_per_cm3": 8.94, "volume_Å3_per_atom": 11.27, "magnetic_order": "ferromagnetic", "kind_of_order_is_decided_in_this_method": true, "net_moment_μB_per_formula_unit": 6.31, "dimensions_of_bonding": 3, "is_polar": false, "nearest_neighbours_Å": {"Cr–Ni": 2.47, "Mo–Ni": 2.51, "Ni–Ni": 2.51}, "neighbours": {"Mo": "12 Ni (8 at 2.51 and 4 at 2.52 Å) [cuboctahedron]", "Cr": "12 Ni (4 at 2.47, 4 at 2.52 and 4 at 2.56 Å) [cuboctahedron]", "Ni1": "8 Ni at 2.51 Å and 4 Mo at 2.52 Å [cuboctahedron]", "Ni2": "4 Cr at 2.47 Å and 8 Ni at 2.52 Å [cuboctahedron]", "Ni3": "8 Ni at 2.52 Å and 4 Cr at 2.52 Å [cuboctahedron]", "Ni4": "2 Mo at 2.51 Å, 8 Ni (2 at 2.51 and 6 at 2.52 Å) and 2 Cr at 2.56 Å [cuboctahedron]"}, "shortest_distances_of_other_pairs_Å": {"Cr–Cr": 3.43, "Mo–Mo": 3.56, "Mo–Cr": 3.61}, "lowest_mixture_of_other_formulas": [{"formula": "Ni", "share_of_atoms": 0.5}, {"formula": "MoNi3", "space_group": "Pmmn", "share_of_atoms": 0.333, "formation_energy_eV_per_atom": -0.054, "structure_is_from": "the Materials Project"}, {"formula": "Cr", "share_of_atoms": 0.167}], "energy_above_that_mixture_meV_per_atom": 41}, "run_times": {"relaxation_and_ground_state": ["The learned potential PET-OMat, first guess at the structure, which DFT may not use (12 atoms): 8 s on 4 vCPUs (AMD EPYC).", "r²SCAN single point, 4 runs (12 atoms): from 21 s (256 k-points, light settings) to 34 s (256 k-points, spin-polarised, light settings) on 4 vCPUs (Intel Xeon), summing to 1.8 min.", "r²SCAN single point, 14 runs (spin-polarised): from 10 s (24 atoms, 128 k-points, light settings) to 70 s (24 atoms, 392 k-points) on 16 vCPUs, summing to 5.9 min.", "r²SCAN relaxation, 2 runs (spin-polarised): 22 s (12 atoms, 288 k-points, 6 steps) and 55 s (24 atoms, 144 k-points, 5 steps) on 16 vCPUs (Intel Xeon).", "r²SCAN single point with band energies (12 atoms, 784 k-points, bands at 164 k-points, spin-polarised): 18 s on 16 vCPUs (AMD EPYC).", "Together these used 2.1 vCPU-hours."]}}